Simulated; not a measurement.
{"formula": "GeAsTe3", "space_group": "P-31m", "property": "band gap under pressure", "method": {"name": "r²SCAN+rVV10, from cells of slightly less and more volume with the shape and atoms relaxed, at 0 K", "program": "dft", "known_error": "In our tests of r²SCAN on nine mostly stiff crystals without moments, the gap's dE/d ln V was on average 1.0 eV from the measured one and its dE/dP 7 meV per GPa, though a soft crystal's error per GPa can be many times that."}, "notes": ["Its molecules, chains or layers are only weakly bound to one another, so the modulus, and any slope per GPa, is rough.", "The slopes leave out spin–orbit coupling, which can change them."], "caution": "The crystal's structure or ground state is in some doubt; see the notes after the results.", "structure": {"cell": {"a": 7.033, "c": 7.112}, "sites": [["Ge", "2e", 0, 0, 0.1668], ["As", "2c", "1/3", "2/3", 0], ["Te", "6k", 0.355, 0, 0.2624]], "relaxed_in": "r²SCAN+rVV10", "starting_structure": "a guess, made by putting other elements into another crystal's structure, and relaxing or resizing it with learned potentials"}, "values": {"gap_slope_with_pressure_meV_per_GPa": -61.5, "gap_slope_with_log_volume_eV": 1.49, "least_direct_gap_slope_with_log_volume_eV": 3.32, "hydrostatic_bulk_modulus_GPa": 24.2}, "ground_state": {"method": "r²SCAN+rVV10", "program": "dft", "energy_above_hull_meV_per_atom": 15, "band_gap_eV": 0.42, "band_gap_with_spin_orbit_eV": 0.33, "magnetic_order": "none"}, "notes_on_the_results": {"notes": ["With 2% less and more volume (steps of 0.02 in ln V), and the shape and atoms relaxed, the pressure changes by +0.53 and −0.43 GPa, which is a bulk modulus of 24.2 GPa. Each 1% of volume changes a by 0.13% and c by 0.73%.", "The r²SCAN+rVV10 gap changes by −30 meV when squeezed and by +29 meV when stretched, so dE/d ln V is 1.49 eV and dE/dP is −61.5 meV per GPa.", "The least direct gap changes by −68 meV when squeezed and by +64 meV when stretched, so its dE/d ln V is 3.32 eV and its dE/dP is −137.0 meV per GPa.", "The remaining notes are on the crystal's structure and ground state.", "In r²SCAN+rVV10, a gap as narrow as this crystal's is often half the real one, or less."]}, "run_times": {"this_property": ["r²SCAN+rVV10 relaxation in a fixed cell, 5 runs (10 atoms, 150 k-points): from 5 s (1 step) to 10 s (4 steps) on 16 vCPUs (AMD EPYC), summing to 39 s.", "r²SCAN+rVV10 single point with band energies, 3 runs (10 atoms, bands at 15 k-points): from 6 s (96 k-points) to 14 s (81 k-points) on 4 vCPUs (AMD EPYC), summing to 26 s.", "Together these used 12 vCPU-minutes."]}}